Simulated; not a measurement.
{"material": "amorphous SiO₂/largely crystalline HfO₂ with an oxide layer of 50% Be and 50% Mg, at 10.9×10¹⁴ cations/cm²", "family": "thinner and thicker dipole layers between amorphous silica and largely crystalline hafnia", "design": {"dopant": "Be", "codopant": "Mg", "share": 50, "cations": 12}, "added_cations_1e14_per_cm2": {"Be": 5.44, "Mg": 5.44}, "method": "Learned potentials made this structure. NEP89 quenched the two films, and PET-MAD relaxed them, and then, with every mass set to 25 u, melted the middle of the stack at 5000 K, held it at 3200 K for 4.5 ps, cooled it to 1400 K in 9 ps and then to 100 K, and relaxed it. r²SCAN at 500 eV (PAW, Γ point, dipole correction) then relaxed it for up to 12 steps, towards 0.12 eV/Å. Atoms tagged 0 stayed where the potentials put them, and those tagged 2 moved as one body. The undoped stacks' and crystalline oxides' values were calculated beforehand in the DFT code, with the same PAW files. A threshold shift is the vacuum step of a blank, which is the same stack with a layer of HfO₂, less this stack's. The blank's layer has as many cations as this one. What HSE06 adds to the blank is taken from a blank with eight. No cell was tested for whether bonds still join the silica to the hafnia.", "check_against_measurements": "At this dose the method failed its check. With La, Al and Y, mean shifts from the blank were 0.37 V off, where predicting no shift gives 0.29, though the three came out in the measured order. From the stack with no layer, which wasn't the check's zero, they were 0.20 V off. The measured values were interpolated or scaled from other doses, and the other elements and quantities are unchecked at this one. No measured shift was compared for Be. Measured with Mg alone, in other stacks: −0.2 V (Ritzenthaler et al., ICICDT 2015) and −0.5 V (Sato et al., VLSI Symposium 2008), both at unknown doses.", "limits": "There is no silicon channel, gate metal or fixed charge, and the layer was put at the interface by hand. The potentials have no explicit long-range electrostatics. PET-MAD's energies favour large dipoles more than r²SCAN's do, so it probably exaggerates differences between layers. The slab's free faces can set its gap. The melt's height is fixed by an assumed volume for each oxide, which the added thickness mostly repeats.", "note": "This is one small glass. Its step scatters from glass to glass by 0.6 to 1.2 V, depending on the layer, so only the mean of many is a prediction. A state's shares are as the DFT code divides it among the atoms, and another division would give other shares.", "zero_of_the_shifts": "The blank only adds HfO₂ to HfO₂, which should shift nothing, yet its vacuum step lies 0.41 ± 0.05 V from that of the stack with no layer, for an unknown cause. So the zero of these shifts is unsure by about that much, and those from the blank were mostly more negative than the measured ones. This layer's mean shift is negative from the blank and positive from the stack with no layer, so the calculation doesn't show which way it moves a threshold.", "threshold_shift_of_all_cells_V": {"mean": -0.399, "standard_error": 0.084, "cells": 128, "mean_from_the_stack_with_no_layer": 0.011}, "r2SCAN": {"vacuum_step_hafnia_less_silica_eV": -1.35, "slab_gap_eV": 4.504, "highest_filled_state_shares": {"O": 0.95, "Si": 0.0, "Hf": 0.05, "Be": 0.0, "Mg": 0.0}, "lowest_empty_state_shares": {"O": 0.39, "Si": 0.0, "Hf": 0.6, "Be": 0.0, "Mg": 0.0}, "threshold_shift_V": -0.595, "largest_force_left_eV_per_angstrom": 0.12, "dopants": {"Be": {"effective_coordination_number": 3.22, "oxygen_bond_angstrom": 1.582, "share_of_its_oxygens_on_Si": 0.56, "share_of_its_oxygens_on_Hf": 0.38}, "Mg": {"effective_coordination_number": 4.8, "oxygen_bond_angstrom": 2.09, "share_of_its_oxygens_on_Si": 0.46, "share_of_its_oxygens_on_Hf": 0.71}}, "Si_O_Si_bridges": 37, "oxygens_on_one_Si": 22, "O_O_bonds": 0}, "structure_from_the_learned_potentials": {"cell_angstrom": [10.5, 10.5, 28.0], "elements": "O O O O O Si Si O O O O O O O Si O O Si O O O Si Si Si Si O O Si O O O Si O Si O O O O O O O Si O O O Si O Si O O Si Si O O Si O Si O O Si Si O O O Si O Si O O Si O Si Hf Hf Hf Hf Hf O O O O Hf O O Hf O Hf Hf Hf O O O O Hf O Hf O O O O O O O O O O O O O O O Hf Hf O Hf O Hf O O O Hf O Hf O O O O Hf O Hf O Hf Hf Hf O O O O O O O O O Hf Be Be Be O O Mg Be O O O Mg O Mg Mg Mg O O Mg Be O O O O Be", "tags": "111011110011111000011110100010110000011011011000010000010010110001100001212121212122212122111222111222212211211212212212111122111111212212212211111111111111111111111111", "positions_angstrom": [[3.038, 9.022, 12.547], [2.269, 7.801, 10.316], [2.007, 4.707, 9.883], [6.349, 4.383, 5.52], [6.769, 8.937, 9.085], [2.31, 4.615, 16.564], [4.022, 5.191, 12.245], [2.183, 3.608, 15.263], [3.03, 7.819, 5.872], [0.044, 4.913, 8.251], [2.582, 10.391, 9.993], [1.673, 2.053, 10.925], [5.331, 9.575, 11.261], [8.488, 2.784, 11.98], [4.335, 9.924, 12.497], [4.617, 9.996, 6.041], [5.6, 1.878, 5.526], [1.66, 4.864, 8.307], [2.139, 3.711, 7.275], [5.106, 5.21, 13.476], [6.804, 7.45, 11.253], [7.83, 3.371, 10.591], [2.461, 8.944, 9.19], [7.954, 4.515, 5.784], [6.401, 6.053, 10.512], [3.749, 8.804, 8.221], [10.024, 2.492, 7.206], [2.183, 3.877, 5.654], [4.947, 5.485, 10.917], [4.959, 3.397, 7.6], [2.339, 0.936, 15.05], [3.101, 1.271, 10.685], [3.728, 3.622, 5.224], [8.817, 10.15, 5.92], [9.662, 0.844, 5.189], [1.021, 2.878, 5.058], [1.15, 9.013, 8.219], [6.535, 2.749, 9.841], [6.448, 6.335, 8.931], [2.187, 6.271, 7.712], [4.046, 2.105, 9.708], [6.566, 1.654, 14.845], [5.723, 0.973, 7.999], [10.226, 0.446, 9.553], [3.806, 0.978, 12.152], [6.803, 7.678, 8.071], [1.872, 5.429, 5.245], [10.202, 9.527, 8.703], [5.679, 7.827, 6.902], [5.056, 9.743, 13.943], [5.149, 3.364, 5.972], [10.038, 2.383, 5.578], [9.385, 9.998, 7.422], [8.171, 4.303, 7.4], [5.798, 0.552, 6.417], [3.227, 3.762, 12.241], [9.48, 3.697, 8.148], [8.848, 3.365, 5.038], [8.87, 5.367, 14.017], [4.233, 8.568, 6.707], [6.761, 9.016, 10.713], [9.094, 3.207, 9.61], [7.244, 10.468, 6.037], [8.555, 5.945, 5.268], [9.135, 7.288, 5.987], [2.893, 6.351, 12.291], [5.349, 2.339, 8.787], [8.223, 7.359, 7.346], [0.26, 7.228, 6.165], [1.817, 6.752, 6.2], [8.934, 8.699, 5.186], [1.561, 7.722, 16.435], [0.916, 1.355, 22.526], [4.741, 8.385, 18.829], [3.51, 3.106, 21.441], [9.851, 8.341, 18.813], [8.759, 6.605, 21.417], [6.074, 6.871, 18.873], [2.394, 4.854, 21.145], [1.238, 0.906, 17.844], [7.639, 4.856, 21.133], [4.789, 4.987, 18.812], [4.881, 3.11, 22.914], [7.323, 10.1, 22.951], [6.175, 1.354, 22.537], [4.938, 1.73, 14.882], [3.511, 6.607, 21.438], [9.762, 3.783, 13.171], [8.757, 10.105, 21.416], [2.068, 3.103, 22.962], [0.117, 7.64, 12.502], [9.121, 6.529, 19.261], [3.799, 4.645, 17.152], [6.176, 4.855, 22.534], [10.126, 3.105, 22.892], [0.92, 4.853, 22.528], [7.03, 0.304, 15.762], [1.058, 8.019, 17.971], [7.392, 7.516, 14.118], [4.921, 1.362, 20.955], [4.921, 8.356, 20.954], [7.324, 6.606, 22.948], [2.066, 6.606, 22.954], [6.094, 9.965, 19.256], [7.64, 8.355, 21.13], [10.168, 1.359, 20.936], [10.303, 2.244, 14.227], [3.812, 0.986, 17.334], [10.168, 8.359, 20.938], [0.216, 7.842, 15.541], [4.098, 3.087, 19.344], [6.177, 8.353, 22.532], [6.798, 5.628, 14.399], [7.324, 3.106, 22.95], [0.92, 8.356, 22.525], [0.62, 4.447, 11.993], [3.509, 10.108, 21.437], [4.88, 10.108, 22.909], [3.622, 6.68, 19.293], [2.065, 10.106, 22.958], [0.93, 2.06, 16.097], [6.638, 4.403, 18.293], [5.02, 1.32, 18.908], [6.759, 1.584, 17.991], [10.127, 6.606, 22.892], [4.88, 6.607, 22.914], [9.544, 1.851, 16.878], [7.586, 6.234, 17.74], [5.369, 9.149, 17.008], [9.473, 7.448, 14.113], [9.216, 9.421, 13.738], [8.041, 3.11, 17.354], [8.757, 3.106, 21.418], [7.221, 10.014, 17.602], [2.392, 1.358, 21.142], [10.168, 4.854, 20.94], [10.463, 0.005, 11.862], [2.395, 8.359, 21.144], [4.918, 4.86, 20.955], [8.983, 10.157, 19.097], [10.124, 10.111, 22.891], [7.639, 1.355, 21.139], [1.15, 3.874, 17.488], [3.943, 10.346, 15.643], [1.877, 3.718, 11.203], [9.336, 9.929, 10.684], [2.883, 7.791, 11.753], [8.976, 4.892, 17.137], [7.208, 3.1, 15.347], [7.103, 9.556, 14.044], [10.372, 9.196, 12.63], [7.506, 4.929, 10.974], [9.566, 8.605, 9.837], [7.164, 1.065, 13.479], [10.21, 4.65, 18.814], [1.961, 6.165, 16.254], [10.093, 1.36, 18.873], [1.143, 6.246, 11.208], [3.339, 2.511, 13.956], [2.754, 8.776, 16.145], [6.4, 6.051, 16.17], [9.011, 0.854, 13.002], [0.613, 0.858, 10.715], [3.468, 10.132, 19.297], [8.309, 8.235, 17.411], [7.906, 9.974, 11.304], [9.057, 3.061, 19.224], [2.603, 0.412, 18.198]]}, "structure_after_r2SCAN": {"cell_angstrom": [10.5, 10.5, 28.0], "elements": "O O O O O Si Si O O O O O O O Si O O Si O O O Si Si Si Si O O Si O O O Si O Si O O O O O O O Si O O O Si O Si O O Si Si O O Si O Si O O Si Si O O O Si O Si O O Si O Si Hf Hf Hf Hf Hf O O O O Hf O O Hf O Hf Hf Hf O O O O Hf O Hf O O O O O O O O O O O O O O O Hf Hf O Hf O Hf O O O Hf O Hf O O O O Hf O Hf O Hf Hf Hf O O O O O O O O O Hf Be Be Be O O Mg Be O O O Mg O Mg Mg Mg O O Mg Be O O O O Be", "tags": "111011110011111000011110100010110000011011011000010000010010110001100001212121212122212122111222111222212211211212212212111122111111212212212211111111111111111111111111", "positions_angstrom": [[2.98, 9.01, 12.539], [2.254, 7.791, 10.304], [1.99, 4.69, 9.882], [6.349, 4.383, 5.52], [6.753, 8.928, 9.09], [2.151, 4.574, 16.539], [3.979, 5.162, 12.198], [2.034, 3.58, 15.228], [3.03, 7.819, 5.872], [0.044, 4.913, 8.251], [2.592, 10.376, 9.981], [1.642, 2.036, 10.912], [5.293, 9.542, 11.267], [8.427, 2.759, 11.963], [4.282, 9.906, 12.486], [4.617, 9.996, 6.041], [5.6, 1.878, 5.526], [1.66, 4.864, 8.307], [2.139, 3.711, 7.275], [5.067, 5.19, 13.413], [6.744, 7.414, 11.237], [7.802, 3.365, 10.571], [2.458, 8.938, 9.186], [7.954, 4.515, 5.784], [6.355, 6.024, 10.479], [3.749, 8.804, 8.221], [10.024, 2.492, 7.206], [2.183, 3.877, 5.654], [4.9, 5.439, 10.858], [4.959, 3.397, 7.6], [2.207, 0.898, 15.019], [3.072, 1.259, 10.671], [3.728, 3.622, 5.224], [8.817, 10.15, 5.92], [9.662, 0.844, 5.189], [1.021, 2.878, 5.058], [1.15, 9.013, 8.219], [6.513, 2.737, 9.83], [6.431, 6.324, 8.905], [2.187, 6.271, 7.712], [4.025, 2.1, 9.704], [6.448, 1.614, 14.824], [5.723, 0.973, 7.999], [10.204, 0.437, 9.561], [3.766, 0.959, 12.141], [6.803, 7.678, 8.071], [1.872, 5.429, 5.245], [10.202, 9.527, 8.703], [5.679, 7.827, 6.902], [4.976, 9.708, 13.942], [5.149, 3.364, 5.972], [10.038, 2.383, 5.578], [9.385, 9.998, 7.422], [8.171, 4.303, 7.4], [5.798, 0.552, 6.417], [3.176, 3.739, 12.218], [9.48, 3.697, 8.148], [8.848, 3.365, 5.038], [8.812, 5.362, 13.984], [4.233, 8.568, 6.707], [6.722, 8.984, 10.717], [9.082, 3.208, 9.608], [7.244, 10.468, 6.037], [8.555, 5.945, 5.268], [9.135, 7.288, 5.987], [2.86, 6.331, 12.261], [5.327, 2.332, 8.783], [8.223, 7.359, 7.346], [0.26, 7.228, 6.165], [1.817, 6.752, 6.2], [8.934, 8.699, 5.186], [1.4, 7.682, 16.453], [0.703, 1.326, 22.498], [4.535, 8.352, 18.799], [3.297, 3.077, 21.414], [9.653, 8.312, 18.794], [8.546, 6.577, 21.39], [5.87, 6.838, 18.83], [2.181, 4.825, 21.118], [1.063, 0.846, 17.813], [7.426, 4.828, 21.106], [4.609, 4.959, 18.789], [4.668, 3.081, 22.887], [7.11, 10.071, 22.924], [5.962, 1.325, 22.51], [4.82, 1.681, 14.878], [3.298, 6.578, 21.411], [9.693, 3.773, 13.144], [8.544, 10.076, 21.389], [1.854, 3.074, 22.935], [0.084, 7.661, 12.493], [8.912, 6.51, 19.245], [3.644, 4.605, 17.12], [5.963, 4.826, 22.507], [9.912, 3.076, 22.865], [0.707, 4.824, 22.5], [6.929, 0.279, 15.752], [0.864, 7.965, 17.977], [7.315, 7.513, 14.062], [4.707, 1.333, 20.928], [4.708, 8.327, 20.927], [7.111, 6.577, 22.921], [1.853, 6.577, 22.927], [5.889, 9.934, 19.234], [7.427, 8.326, 21.103], [9.954, 1.33, 20.909], [10.183, 2.226, 14.198], [3.638, 0.927, 17.306], [9.955, 8.33, 20.91], [0.081, 7.824, 15.53], [3.91, 3.059, 19.316], [5.964, 8.324, 22.505], [6.735, 5.628, 14.348], [7.111, 3.078, 22.923], [0.706, 8.328, 22.498], [0.564, 4.42, 11.976], [3.296, 10.08, 21.41], [4.667, 10.08, 22.882], [3.414, 6.644, 19.257], [1.852, 10.077, 22.931], [0.782, 2.02, 16.088], [6.451, 4.386, 18.236], [4.826, 1.296, 18.883], [6.57, 1.561, 17.984], [9.913, 6.578, 22.865], [4.667, 6.578, 22.887], [9.393, 1.84, 16.855], [7.403, 6.209, 17.707], [5.21, 9.12, 16.981], [9.391, 7.443, 14.059], [9.157, 9.427, 13.746], [7.866, 3.077, 17.332], [8.544, 3.077, 21.39], [7.032, 9.983, 17.593], [2.179, 1.329, 21.115], [9.955, 4.825, 20.912], [10.41, 0.015, 11.876], [2.182, 8.33, 21.117], [4.705, 4.831, 20.928], [8.793, 10.133, 19.083], [9.911, 10.082, 22.864], [7.426, 1.326, 21.112], [0.998, 3.82, 17.456], [3.798, 10.293, 15.612], [1.835, 3.705, 11.193], [9.311, 9.896, 10.687], [2.834, 7.775, 11.746], [8.803, 4.867, 17.125], [7.08, 3.057, 15.327], [7.022, 9.532, 14.04], [10.35, 9.219, 12.672], [7.476, 4.92, 10.951], [9.57, 8.591, 9.83], [7.065, 1.032, 13.461], [10.028, 4.627, 18.791], [1.794, 6.126, 16.254], [9.916, 1.335, 18.846], [1.086, 6.246, 11.176], [3.227, 2.485, 13.947], [2.6, 8.735, 16.184], [6.281, 6.068, 16.095], [8.93, 0.848, 13.017], [0.554, 0.872, 10.741], [3.254, 10.082, 19.268], [8.134, 8.212, 17.394], [7.879, 9.923, 11.307], [8.868, 3.033, 19.203], [2.426, 0.341, 18.154]]}, "run_times": ["melt and quench of 2 cells with the learned potential PET-MAD, 64 runs (168 atoms): 2,767 to 6,503 s each on 4 vCPUs (AMD EPYC, Intel Xeon).", "r²SCAN relaxation, 128 runs (168 atoms): 121 to 727 s each on 16 vCPUs (AMD EPYC, Intel Xeon).", "HSE06 single point, 4 runs (168 atoms): 395 to 955 s each on 16 vCPUs (AMD EPYC, Intel Xeon)."]}